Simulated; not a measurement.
{"formula": "KTl2YCl6", "space_group": "P2_1/c", "property": "spin–orbit splittings at the band edges", "method": {"name": "r²SCAN with spin–orbit coupling", "program": "dft", "known_error": "In our tests on 11 semiconductors with no atom heavier than tellurium, r²SCAN's split-off energies were typically 5% under the measured ones (in Carrier and Wei, arXiv:cond-mat/0403409), while its gaps are usually too narrow, and its spin splittings have had only one test against measurement (Sakano et al., arXiv:1205.3005)."}, "notes": ["The bands, and so the gap, were made self-consistent with spin–orbit coupling, with no atom moved.", "The crystal has an inversion, which with time reversal keeps every level twofold, so no band's spins are split.", "Coordinates of k are in the reciprocal axes of the conventional cell.", "The remaining notes are on the crystal's structure and ground state.", "The gap of a halide in r²SCAN+rVV10 is typically 25 to 35% too narrow, by our tests.", "With spin–orbit coupling a gap in r²SCAN+rVV10 is usually too narrow, so it needn't be nearer the real one than the gap without."], "structure": {"cell": {"a": 7.132, "b": 8.07, "c": 12.377, "beta": 121.6}, "sites": [["K", "2a", 0, 0, 0], ["Tl", "4e", 0.2072, 0.0843, 0.7439], ["Y", "2d", 0.5, 0, 0.5], ["Cl", "4e", 0.1463, 0.1639, 0.4558], ["Cl", "4e", 0.277, 0.7194, 0.4331], ["Cl", "4e", 0.3946, 0.0508, 0.2644]], "relaxed_in": "r²SCAN+rVV10", "starting_structure": "a calculated one from the Alexandria database"}, "values": {"r²SCAN_gap_without_the_coupling_eV": 4.75, "r²SCAN_gap_with_the_coupling_eV": 4.35, "valence_top_at": "Γ", "conduction_bottom_at": "zone-boundary point k = (0.5, 0, 0)", "valence_spin_splitting_meV": 0, "valence_spin_splitting_coefficient_α_eV_Å": 0, "conduction_spin_splitting_meV": 0, "conduction_spin_splitting_coefficient_α_eV_Å": 0}, "ground_state": {"method": "r²SCAN+rVV10", "program": "dft", "energy_above_hull_meV_per_atom": 24, "magnetic_order": "none"}, "notes_on_the_results": {"notes": ["Without the coupling, the valence edge at Γ has three levels within 169 meV. With it, the second pair of levels there lies 139 meV lower than the first, and the third 169 meV lower. The closest fit to one threefold level has a split-off energy of 4.3 meV. That doesn't count as a value, since unrelated levels can fit so small an energy by chance.", "Without the coupling, the conduction edge isn't a threefold level that lies clear of the other bands, so it gets no split-off energy."]}, "run_times": {"this_property": ["r²SCAN single point (20 atoms, 24 k-points): 18 s on 4 vCPUs (Intel Xeon).", "r²SCAN single point (20 atoms, 72 k-points): 12 s on 16 vCPUs (Intel Xeon).", "r²SCAN single point with band energies, 2 runs (20 atoms, 24 k-points): 11 s (bands at 21 k-points) and 22 s (bands at 53 k-points) on 16 vCPUs (Intel Xeon).", "r²SCAN+SOC single point with band energies (20 atoms, 24 k-points, with a search for the band edges over many further k-points): 46 s on 16 vCPUs (Intel Xeon).", "Together these used 25 vCPU-minutes."]}}